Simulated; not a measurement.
{"formula": "NbMn2Al5", "space_group": "I4/mmm", "property": "electric field gradients and quadrupole couplings", "method": {"name": "r²SCAN", "program": "dft", "known_error": "In our tests on 74 crystals, none a known magnet or with a U, 83 quadrupole couplings lay typically 10% from the measured ones, but small ones can be far off, and in four salts with nearly degenerate d orbitals Fe's Mössbauer splittings were mostly 1.6 to 3 times too large."}, "notes": ["The gradients are for atoms at rest. Vzz is the tensor's principal value of largest size. A coupling is the size of eQVzz/h, for the isotope's tabulated quadrupole moment Q (Stone, IAEA, INDC(NDS)-0833, 2021). A site's number counts its element's sites in the structure's order.", "The gradients are those of the magnetic state, whose order, uneven filling of the orbitals or slight distortion can give a site a gradient or an asymmetry that the structure's symmetry forbids. Where it makes a site's atoms differ, the largest is given. An NQR line leaves out the hyperfine field of that order, which would split it.", "The remaining notes are on the crystal's structure and ground state.", "r²SCAN can give a metal moments that are too large, or that the real one lacks, and can choose the wrong order."], "caution": "Some of these results are doubtful; see the notes after them.", "values": {"sites": {"Nb": {"Vzz_1e21_V_per_m2": -2.67, "asymmetry": 0.0, "isotope": "93Nb", "quadrupole_coupling_size_MHz": 20.6, "highest_NQR_line_MHz": 3.44}, "Mn": {"Vzz_1e21_V_per_m2": 4.12, "asymmetry": 0.0, "isotope": "55Mn", "quadrupole_coupling_size_MHz": 32.9, "highest_NQR_line_MHz": 9.87}, "Al1": {"Vzz_1e21_V_per_m2": 2.77, "asymmetry": 0.0, "Vzz_axis": "along c", "isotope": "27Al", "quadrupole_coupling_size_MHz": 9.82, "highest_NQR_line_MHz": 2.95}, "Al2": {"Vzz_1e21_V_per_m2": 1.33, "asymmetry": 0.3, "Vzz_axis": "at right angles to c", "isotope": "27Al", "quadrupole_coupling_size_MHz": 4.72, "highest_NQR_line_MHz": 1.39}}}, "structure": {"cell": {"a": 3.888, "c": 15.349}, "sites": [["Nb", "2a", 0, 0, 0], ["Mn", "4e", 0, 0, 0.2454], ["Al", "2b", 0, 0, 0.5], ["Al", "8g", 0, 0.5, 0.1369]], "relaxed_in": "r²SCAN", "starting_structure": "a calculated one from the Alexandria database"}, "ground_state": {"method": "r²SCAN", "program": "dft", "energy_above_hull_meV_per_atom": 35, "magnetic_order": "ferromagnetic"}, "notes_on_the_results": {"notes": ["By Löwdin's projections, Al1's p orbital along the axis of Vzz holds 0.60 electrons, and the two across it 0.74 each on average; Al2's p orbital along the axis of Vzz holds 0.73 electrons, and the two across it 0.81 each on average. These counts move charge from anions to cations, so they compare only between sites with like neighbours, and to about 0.03 electron. In our tests an imbalance of under 0.2 electron followed the gradient poorly.", "At Nb and Mn, a coarser mesh of k-points may change the gradient by up to a quarter, or by 0.04 × 10²¹ V/m² where it is small."]}, "run_times": {"this_property": ["r²SCAN single point with electric field gradients, 2 runs (8 atoms, spin-polarised): 22 s (1,728 k-points) and 40 s (3,456 k-points) on 16 vCPUs (AMD EPYC).", "r²SCAN single point (8 atoms, 784 k-points, spin-polarised): 39 s on 4 vCPUs (AMD EPYC).", "Together these used 19 vCPU-minutes."]}}